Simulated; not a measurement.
{"formula": "Pb3SnTe4", "space_group": "P4/mmm", "property": "Mössbauer parameters", "of": {"nucleus": "119Sn"}, "method": {"name": "r²SCAN+rVV10", "program": "dft", "known_error": "In our tests its isomer shifts missed 27 measured ones by 0.12 mm/s on average, and its splittings were typically a quarter off, and too large for tin(II)."}, "notes": ["The parameters are for atoms at rest. Velocities are for the γ ray of 23.87 keV. The splitting has the sign of eQVzz, for the excited level's tabulated quadrupole moment Q of −132 mb (Stone, IAEA, INDC(NDS)-0833, 2021).", "The isomer shift is against CaSnO₃ or SnO₂, from the density at the nucleus by a straight line that is fitted to the measured shifts of 27 sites. How well it ranks similar crystals hasn't been tested.", "Spin–orbit coupling is left out, which can move the gradients at and beside Pb, Sn and Te. In our tests it moved some heavy elements' by next to nothing, and Bi's in Bi₂Se₃ by over half.", "The remaining notes are on the crystal's structure and ground state.", "Without spin–orbit coupling, the gap in r²SCAN+rVV10 of a compound of Pb, Bi or Po can be far wider than the real one, as it is in PbTe and Bi₂Te₃.", "With spin–orbit coupling a gap in r²SCAN+rVV10 is usually too narrow, so it needn't be nearer the real one than the gap without."], "structure": {"cell": {"a": 4.563, "c": 12.904}, "sites": [["Pb", "1a", 0, 0, 0], ["Pb", "2h", 0.5, 0.5, 0.2508], ["Sn", "1b", 0, 0, 0.5], ["Te", "1c", 0.5, 0.5, 0], ["Te", "1d", 0.5, 0.5, 0.5], ["Te", "2g", 0, 0, 0.2534]], "relaxed_in": "r²SCAN+rVV10", "starting_structure": "a calculated one from the Materials Project"}, "values": {"sites": {"Sn": {"isomer_shift_mm_per_s": 3.57, "quadrupole_splitting_mm_per_s": 0.02, "Vzz_1e21_V_per_m2": -0.25, "asymmetry": 0, "Vzz_axis": "along c (towards a neighbouring Te)"}}}, "ground_state": {"method": "r²SCAN+rVV10", "program": "dft", "energy_above_hull_meV_per_atom": 5, "magnetic_order": "none"}, "notes_on_the_results": {"notes": ["By Löwdin's projections, Sn's valence shell holds 1.90 s and 1.90 p electrons, of which the p orbital along the axis of Vzz holds 0.63 electrons, and the two across it 0.64 each on average. These counts move charge from anions to cations, so they compare only between sites with like neighbours, and to about 0.03 electron. In our tests an imbalance of under 0.2 electron followed the gradient poorly. In a few test crystals an s electron was worth about +3.6 mm/s of shift, and a p electron −0.4."]}, "run_times": {"this_property": ["r²SCAN+rVV10 single point with electric field gradients (8 atoms, 128 k-points): 12 s on 4 vCPUs (AMD EPYC).", "r²SCAN+rVV10 single point (8 atoms, 128 k-points): 14 s on 4 vCPUs (AMD EPYC).", "Together these used 1.7 vCPU-minutes."]}}